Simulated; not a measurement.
{"formula": "C13H12N2O2", "space_group": "Cc", "property": "refractive index and optical absorption", "method": {"name": "r²SCAN+rVV10 by independent particles, moved to HSE06's gap, without excitons, local fields, phonons or spin–orbit coupling", "program": "dft", "known_error": "In our tests on three crystals of molecules or rare-gas atoms the refractive index was 6 to 9% too high, partly because their relaxed cells are denser than the measured ones."}, "notes": ["Local fields, which are strong in a molecule or a molecular ion, would lower the index most along its bonds, and can halve the birefringence, though they hardly changed a carbonate's.", "The onsets rest on HSE06's gap, which is too narrow in such crystals, and leave out excitons, which lower a real edge and so take back much of that error, or reverse it. In our two tests, that gap lay 0.3 and 0.4 eV above the measured edge of absorption.", "Coordinates of k are in the reciprocal axes of the conventional cell.", "The remaining notes are on the crystal's structure and ground state.", "In a crystal of molecules, the gap in r²SCAN+rVV10 was typically 35 to 45% narrower than by G₀W₀ in our tests."], "structure": {"cell": {"a": 11.477, "b": 8.603, "c": 11.386, "beta": 102.93}, "sites": [["C", "4a", 0, 0.0105, 0], ["C", "4a", 0.0127, 0.2919, 0.4187], ["C", "4a", 0.0843, 0.0958, 0.5563], ["C", "4a", 0.1296, 0.4708, 0.9498], ["C", "4a", 0.2192, 0.1071, 0.3121], ["C", "4a", 0.228, 0.2153, 0.2238], ["C", "4a", 0.317, 0.018, 0.3667], ["C", "4a", 0.3358, 0.2314, 0.1882], ["C", "4a", 0.3547, 0.2788, 0.7275], ["C", "4a", 0.4207, 0.4614, 0.8956], ["C", "4a", 0.4243, 0.0333, 0.33], ["C", "4a", 0.4271, 0.3124, 0.8508], ["C", "4a", 0.4336, 0.1401, 0.2404], ["H", "4a", 0.0168, 0.3505, 0.711], ["H", "4a", 0.1206, 0.4393, 0.0405], ["H", "4a", 0.1518, 0.0644, 0.6357], ["H", "4a", 0.1384, 0.3659, 0.8992], ["H", "4a", 0.1354, 0.0909, 0.3385], ["H", "4a", 0.1508, 0.2856, 0.1843], ["H", "4a", 0.2095, 0.4585, 0.4567], ["H", "4a", 0.1971, 0.3188, 0.6248], ["H", "4a", 0.3105, 0.0618, 0.9387], ["H", "4a", 0.3443, 0.3153, 0.1192], ["H", "4a", 0.3559, 0.4585, 0.3445], ["H", "4a", 0.4964, 0.3731, 0.535], ["O", "4a", 0.2478, 0.3461, 0.7079], ["O", "4a", 0.3913, 0.2046, 0.6522], ["N", "4a", 0.0251, 0.4431, 0.3857], ["N", "4a", 0.0893, 0.2425, 0.519]], "relaxed_in": "r²SCAN+rVV10", "starting_structure": "a measured one from the Crystallography Open Database"}, "values": {"refractive_index_at_long_wavelengths": 1.78, "electronic_permittivity": 3.16, "refractive_index_at_589_nm": 1.84, "refractive_index_at_589_nm_by_polarisation": {"at 33° from c": 1.71, "at 46° from a": 1.89, "along b": 1.9}, "birefringence_at_long_wavelengths": 0.157, "birefringence_at_589_nm": 0.195, "abbe_number": 17, "onset_of_direct_absorption_at_1_per_μm_eV": 3.74, "onset_above_band_gap_eV": 0.01, "onset_of_direct_absorption_at_10_per_μm_eV": 3.79, "direct_absorption_at_589_nm_per_μm": 0, "efficiency_of_an_ideal_solar_cell_0.5_μm_thick_by_direct_absorption_percent": 0.4}, "ground_state": {"method": "r²SCAN+rVV10", "program": "dft", "energy_above_hull_meV_per_atom": 201, "magnetic_order": "none"}, "notes_on_the_results": {"notes": ["Every transition is moved up by 0.79 eV, which makes the least direct gap 3.74 eV, as in HSE06. That is also its band gap, to within 0.02 eV.", "The transition across r²SCAN+rVV10's least direct gap, at the zone-boundary point k = (0.5, 0.5, −0.5), is weak: its Kane energy 2|p|²/m is 0.08 eV, as a mean over polarisations. The first transition at that point whose mean Kane energy is 1 eV or more lies 0.76 eV higher. But absorption is strong just above that gap, so the transition across the least direct gap doesn't describe the edge.", "Some polarisation reaches 1 per μm at 3.74 eV, and at 4.39 eV all of them do, a spread of 0.65 eV. The first polarisation lies at 34° from c and the last at 31° from a, 80° apart. In between, the strongest absorption falls back to 0.00 per μm, at 4.11 eV.", "Up to 11 eV, the mean ε₂, smoothed by 0.1 eV, has 6 peaks, of which the lowest in energy and the most prominent are 1.2 at 3.9 eV, 4.4 at 4.5 eV, 2.9 at 5.2 eV and 5.5 at 6.3 eV."]}, "run_times": {"this_property": ["HSE06 single point with band energies (58 atoms, 18 k-points, bands at 6 k-points): 82 s on 16 vCPUs (Intel Xeon).", "r²SCAN+rVV10 single point with independent-particle optics (58 atoms, 30 k-points, 222 bands, k·p interpolation between the k-points): 51 s on 16 vCPUs (Intel Xeon).", "r²SCAN+rVV10 single point with independent-particle optics (58 atoms, 30 k-points, 1 k-point for the optics, 80 empty bands): 41 s on 16 vCPUs (Intel Xeon).", "Together these used 46 vCPU-minutes."]}}